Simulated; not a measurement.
{"formula": "Sc3Ag2Sn", "space_group": "Cmmm", "property": "plasma frequency and Fermi velocity", "method": {"name": "r²SCAN", "program": "The DFT code and BoltzTraP2 26.3.1", "known_error": "In our tests on 28 metals, its plasma frequencies missed the measured ones by 13% in the median and were mostly too high, most of all in the magnets Fe and FeSn, at 1.7 and 2.6 times the measured."}, "notes": ["BoltzTraP2 interpolated the bands from 688 irreducible k-points. The sums over the Fermi surface are at 300 K, without spin–orbit coupling. The plasma frequency is Drude's, unscreened. All electrons are taken to have one mean free path λ, which isn't calculated. Correlations that make electrons heavier are left out."], "values": {"plasma_frequency_eV": 3.91, "rms_fermi_velocity_1e5_m_per_s": 3.9, "resistivity_times_mean_free_path_1e-16_ohm_m2": 13.3, "lowest_plasma_frequency_eV": 3.82, "highest_plasma_frequency_eV": 4.01, "resistivity_times_mean_free_path_along_best_axis_1e-16_ohm_m2": 12.8, "resistivity_times_mean_free_path_along_worst_axis_1e-16_ohm_m2": 13.9}, "structure": {"cell": {"a": 4.742, "b": 14.336, "c": 3.682}, "sites": [["Sc", "2a", 0, 0, 0], ["Sc", "4i", 0, 0.3297, 0], ["Ag", "4j", 0, 0.1697, 0.5], ["Sn", "2c", 0.5, 0, 0.5]], "relaxed_in": "r²SCAN", "starting_structure": "a calculated one from the Alexandria database"}, "ground_state": {"method": "r²SCAN", "program": "dft", "energy_above_hull_meV_per_atom": 93, "magnetic_order": "none"}, "notes_on_the_results": {"notes": ["The plasma frequency is 4.01 eV along b, 3.91 along a and 3.82 along c, with a root mean square of 3.91. On their own k-mesh, these sums have 0.80 states per eV and atom at the Fermi level.", "The resistivity times λ is 12.8 × 10⁻¹⁶ Ω m² along a, 13.1 along b and 13.9 along c, with a harmonic mean of 13.3."]}, "run_times": {"this_property": ["r²SCAN single point with band energies (6 atoms, 336 k-points, bands at 112 k-points): 15 s on 4 vCPUs (AMD EPYC).", "r²SCAN single point with band energies, 4 runs (6 atoms, 336 k-points): from 6 s (bands at 285 k-points) to 9 s (bands at 688 k-points) on 16 vCPUs (AMD EPYC), summing to 28 s.", "BoltzTraP2, band interpolation and Boltzmann transport, 3 runs (6 atoms, 5 bands): from 3 s (112 irreducible k-points) to 5 s (688 irreducible k-points) on 4 vCPUs (AMD EPYC), summing to 13 s.", "Together these used 9.3 vCPU-minutes."]}}